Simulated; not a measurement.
{"formula": "La2Ti4O11", "space_group": "C2/c", "property": "Seebeck coefficient against doping and temperature", "of": {"carriers": "electrons"}, "method": {"name": "Boltzmann equation at a constant relaxation time, on HSE06's bands with spin–orbit coupling, as our own script fitted them to its levels and r²SCAN's", "program": "The DFT code and BoltzTraP2 26.3.1", "known_error": "In our only tests with gaps over 1 eV in r²SCAN, on three oxides and TiCoSb, whose gaps reach 2.2 eV, it fell short of all 14 measured coefficients, typically by a third. Our checks add no k-points between the lines that a note describes, so a value can occasionally be off by several times what they show, above all where many bands cross near an edge, as in a supercell."}, "notes": ["Each mass is that of one parabolic band with as many electrons and the same conductivity or Seebeck coefficient.", "While one sign of carrier conducts, the coefficient depends on how the relaxation time changes with energy, and not on its length. The second set of values has scattering in proportion to the density of states, which in doped crystals missed measurements by more, nearly always falling short, and sometimes had the wrong sign.", "The highest power factor is sought among the dopings of 10¹⁷ to 10²¹ per cm³ that give the coefficient the carriers' own sign, and leave the Fermi level within 0.5 eV of the gap.", "Doping only moves the Fermi level in the static crystal's bands, which is crude at 10²¹ per cm³. Phonon drag and polarons are left out, and whether the crystal can be so doped or so heated isn't calculated.", "The remaining notes are on the crystal's structure and ground state.", "In a wide-gap oxide of Ti, V, Nb, Ta, Mo or W, the gap in r²SCAN is typically 0 to 15% below the measured edge of absorption, by our tests."], "caution": "Some of these results are doubtful; see the notes after them.", "values": {"net_doping_per_cm3": [1e+18, 1e+19, 1e+20, 1e+21], "seebeck_coefficient_microvolt_per_K": {"300 K": [-747, -549, -352, -159], "600 K": [-787, -588, -390, -187], "900 K": [-808, -610, -411, -210]}, "seebeck_coefficient_with_scattering_by_density_of_states_microvolt_per_K": {"300 K": [-705, -507, -313, -147], "600 K": [-780, -581, -383, -186], "900 K": [-803, -604, -406, -205]}, "seebeck_coefficient_by_axis_microvolt_per_K": {"best conducting": {"300 K": [-763, -564, -366, -168], "600 K": [null, null, null, null], "900 K": [null, null, null, null]}, "second": {"300 K": [-721, -523, -326, -145], "600 K": [-798, -600, -402, -207], "900 K": [-835, -637, -438, -241]}, "third": {"300 K": [-670, -472, -273, -68], "600 K": [-722, -524, -325, -122], "900 K": [-770, -571, -373, -178]}}, "conductivity_over_relaxation_time_1e18_per_ohm_m_s": {"300 K": [0.0038, 0.038, 0.38, 3.5], "600 K": [0.0028, 0.028, 0.28, 2.6], "900 K": [null, null, null, null]}, "conductivity_over_relaxation_time_by_axis_1e18_per_ohm_m_s": {"best conducting": {"300 K": [0.0085, 0.085, 0.85, 8.3], "600 K": [null, null, null, null], "900 K": [null, null, null, null]}, "second": {"300 K": [0.0019, 0.019, 0.19, 1.5], "600 K": [0.0013, 0.013, 0.13, 1.2], "900 K": [0.0011, 0.011, 0.11, 1.0]}, "third": {"300 K": [0.0011, 0.011, 0.1, 0.62], "600 K": [0.00043, 0.0043, 0.042, 0.31], "900 K": [0.00025, 0.0025, 0.025, 0.2]}}, "fermi_level_above_the_conduction_band_bottom_eV": {"300 K": [-0.16, -0.1, -0.04, 0.03], "600 K": [-0.38, -0.26, -0.14, -0.01], "900 K": [-0.61, -0.43, -0.25, -0.06]}, "conductivity_mass_in_electron_masses": {"300 K": [7.4, 7.4, 7.5, 8.1], "600 K": [9.9, 9.9, 10, 11], "900 K": [null, null, null, null]}, "seebeck_mass_in_electron_masses": {"300 K": [7.1, 7.1, 7.1, 6.6], "600 K": [4.8, 4.8, 4.8, 4.3], "900 K": [3.8, 3.8, 3.8, 3.5]}, "highest_power_factor_over_relaxation_time_1e10_W_per_m_K2_s": {"300 K": 8.9, "600 K": 9.2, "900 K": null}, "doping_at_that_power_factor_per_cm3": {"300 K": 8e+20, "600 K": 9e+20, "900 K": null}, "seebeck_coefficient_at_that_power_factor_microvolt_per_K": {"300 K": -178, "600 K": -198, "900 K": null}, "gap_of_these_bands_eV": 4.87}, "structure": {"cell": {"a": 13.886, "b": 5.088, "c": 12.91, "beta": 109.36}, "sites": [["La", "8f", 0.1979, 0.0058, 0.0965], ["Ti", "8f", 0.0299, 0.4535, 0.9029], ["Ti", "8f", 0.1071, 0.0488, 0.3114], ["O", "4e", 0, 0.3391, 0.25], ["O", "8f", 0.0428, 0.1478, 0.6696], ["O", "8f", 0.0673, 0.3546, 0.0556], ["O", "8f", 0.1352, 0.2721, 0.438], ["O", "8f", 0.155, 0.2368, 0.9042], ["O", "8f", 0.2161, 0.1476, 0.2808]], "relaxed_in": "r²SCAN", "starting_structure": "a guess, made by putting other elements into another crystal's structure, and relaxing or resizing it with learned potentials"}, "ground_state": {"method": "r²SCAN", "program": "dft", "energy_above_hull_meV_per_atom": 0, "magnetic_order": "none"}, "notes_on_the_results": {"notes": ["The electrons are so heavy that they may hop rather than move in bands, which the calculation assumes.", "The bands are r²SCAN's, corrected by a fit to HSE06's own levels at 36 k-points. Near the edges the fit misses a point that is left out of it by about 6 meV, on average.", "The bands have a gap of 4.87 eV, against a gap of 3.64 eV in r²SCAN with spin–orbit coupling. HSE06 places f bands only roughly, so these results would be unreliable if the narrow f bands of La lay near a band edge, which this calculation doesn't tell.", "The sums count the calculated bands' states within 1.2 eV of the band edges, with BoltzTraP2's limit on the Fermi function's argument (fd._FD_XMAX) set to 60. For the second set, our script finds the mean squared velocity at each energy in bins of 0.005 meV, on up to eight randomly shifted k-meshes.", "BoltzTraP2 interpolated the bands from 327 k-points that symmetry leaves distinct, and misses further points near the edges by about 1 meV. The crystal's lattice planes lie up to 12.2 Å apart, so each k-point near a band edge was put on a line of 12 across the zone, at right angles to those planes. As a check, the sums were repeated with lines of half as many, and with a Fourier series that is smoother from one line to the next, each time with other random shifts. That changes the given tables of Seebeck coefficients and conductivities by 5% or less, with a coefficient's size taken as at least 86 μV/K and at most 500. Any that it changes by over 5%, or doesn't give, is null, as is an axis's coefficient wherever its conductivity is. So is any mass or power factor that rests on one, or itself changes by over 10%, or whose best doping isn't settled.", "The values without an axis are for grains of all orientations side by side. In so low a symmetry the axes are the conductivity's principal ones, which are found anew at each doping and temperature. It can conduct under 5% as well along the third as it does at best, so the coefficient there is of little use."]}, "run_times": {"this_property": ["r²SCAN+SOC single point with band energies, 5 runs (34 atoms, 30 k-points): from 27 s (bands at 6 k-points) to 73 s (bands at 40 k-points) on 16 vCPUs (AMD EPYC), summing to 4.3 min.", "Gaussian-process model of a hybrid's correction to the bands, 3 runs: 1 to 2 s each on 4 vCPUs (AMD EPYC), summing to 4 s.", "HSE06+SOC single point with band energies, 5 runs (34 atoms, 15 k-points, bands at 6 k-points, light settings): 2.1 to 2.4 min each on 32 vCPUs (AMD EPYC), summing to 11 min.", "r²SCAN+SOC single point with band energies, 5 runs (34 atoms, 30 k-points): from 74 s (bands at 50 k-points) to 5.7 min (bands at 49 k-points) on 16 vCPUs (Intel Xeon), summing to 13 min.", "BoltzTraP2, band interpolation and Boltzmann transport, 3 runs (34 atoms, 38 bands): from 32 s to 45 s (both of those: 327 irreducible k-points) on 4 vCPUs (AMD EPYC), summing to 1.9 min.", "Together these used 11 vCPU-hours."]}}